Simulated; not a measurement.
{"formula": "CsRb2Ge2Cl7", "space_group": "C2/m", "property": "Bader charges", "method": {"name": "r²SCAN+rVV10, with Bader's analysis of the density", "program": "our DFT code", "known_error": "In our tests on over 100 crystals, our DFT code's and VASP's mean charges of an element differed by 0.01 e in the median, and by about 0.3 e at most, in perchlorates, where our DFT code's match a calculation with all the electrons."}, "notes": ["Sites are numbered by element in the order of the structure's list, and are given only where an element's atoms differ by 0.05 e or more.", "A Bader charge is not an oxidation state: in a salt it's usually smaller, and in an alloy it also counts how the atoms share the space.", "Our own script averages the atoms' charges, and gives any maximum of the density on a bond between two like atoms of a non-metal or metalloid to those atoms.", "The remaining notes are on the crystal's structure and ground state.", "The gap of a halide in r²SCAN+rVV10 is typically 25 to 35% too narrow, by our tests."], "values": {"mean_charges_e": {"Cs": 0.89, "Rb": 0.88, "Ge": 1.16, "Cl": -0.71}, "charges_of_unlike_sites_e": {"Cl1": -0.72, "Cl2": -0.76, "Cl3": -0.69}, "mean_basin_volumes_Å3": {"Cs": 38.2, "Rb": 29.6, "Ge": 16.0, "Cl": 33.0}}, "structure": {"cell": {"a": 7.433, "b": 7.479, "c": 13.869, "beta": 105.89}, "sites": [["Cs", "2a", 0, 0, 0], ["Rb", "4i", 0.1854, 0, 0.3624], ["Ge", "4i", 0.4035, 0, 0.7964], ["Cl", "2b", 0, 0.5, 0], ["Cl", "4i", 0.3044, 0, 0.6032], ["Cl", "8j", 0.1283, 0.267, 0.8005]], "relaxed_in": "r²SCAN+rVV10", "starting_structure": "a calculated one from the Alexandria database"}, "ground_state": {"method": "r²SCAN+rVV10", "program": "our DFT code", "energy_above_hull_meV_per_atom": 22, "magnetic_order": "none"}, "notes_on_the_results": {"notes": ["The basins leave out 3% of the cell, where the density is under 0.001 electrons per bohr³."]}, "run_times": {"this_property": ["Our DFT code, r²SCAN+rVV10 single point with Bader charges (12 atoms, 120 k-points): 13 s on 16 vCPUs (Intel Xeon)."]}}